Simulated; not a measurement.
{"formula": "Fe3IBr7", "space_group": "P1", "property": "magnetic ground state among collinear orders", "method": {"name": "r²SCAN+U+rVV10 (U = 2.5 eV on Fe)", "program": "dft", "known_error": "On oxides and halides with a U in our tests, it told rightly whether a magnet has a net moment or is an antiferromagnet in 158 of 184, missed measured ordered moments by 0.3 μB on average, and gave an order to 10 of 11 that really have none. Its competing phases and elements may have used any of our builds. Put on one zero, their energies agreed within 0.13 meV per atom in nine of ten, but about one magnetic run in fifty ended in another state."}, "notes": ["The moments are spins alone, and a site's is that within a sphere whose radius is about 0.4 of its atom's shortest bond.", "A label such as Fe2 counts that element's sites, in the structure's order.", "The values with spin–orbit coupling rest on a further run, with no atom moved and the spins started along c. All the others leave it out.", "In our tests on five chlorides and bromides, the gap in r²SCAN with a U was up to 1.5 eV too narrow.", "With a U, an order of the d orbitals can distort a crystal far more than it really does."], "caution": "Some of these results are doubtful; see the notes after them.", "structure": {"cell": {"a": 6.265, "b": 7.513, "c": 7.513, "alpha": 60.39, "beta": 89.85, "gamma": 89.36}, "sites": [["Fe", "1a", 0, 0, 0], ["Fe", "1a", 0.0012, 0.506, 0.4927], ["Fe", "1a", 0.0026, 0.5058, 0.9981], ["I", "1a", 0.2813, 0.3389, 0.8281], ["Br", "1a", 0.229, 0.8196, 0.3338], ["Br", "1a", 0.2298, 0.3462, 0.3232], ["Br", "1a", 0.2296, 0.822, 0.8468], ["Br", "1a", 0.7522, 0.6656, 0.1663], ["Br", "1a", 0.7764, 0.1859, 0.1505], ["Br", "1a", 0.7778, 0.188, 0.6585], ["Br", "1a", 0.7794, 0.6644, 0.6693]], "relaxed_in": "r²SCAN+U+rVV10 (U = 2.5 eV on Fe)", "starting_structure": "a calculated one from the Alexandria database"}, "values": {"magnetic_order": "antiferromagnetic", "kind_of_order_is_decided_in_this_method": true, "net_moment_μB_per_formula_unit": 0.0, "site_moments_μB": {"Fe2": [3.96, -3.96], "Fe3": [3.96, -3.96], "Fe1": [3.62, -3.62], "I": [0.24, -0.24], "Br3": [0.07, -0.07], "Br1": [0.13, -0.13], "Br5": [0.13, -0.13], "Br6": [0.12, -0.12], "Br7": [0.19, -0.19]}, "with_spin_orbit": {"sizes_of_spin_moments_μB": {"Fe": {"from": 3.61, "to": 3.96}, "I": 0.24, "Br": {"from": 0.0, "to": 0.19}}}, "without_it_on_the_same_k_points": {"sizes_of_spin_moments_μB": {"Fe": {"from": 3.62, "to": 3.96}, "I": 0.24, "Br": {"from": 0.0, "to": 0.19}}}, "list_of_orders": [{"order": "the ground state's order (spins opposed in all of the Fe–Fe pairs at 3.71 Å, half at 3.72 Å, none at 3.81 Å and all at 6.27 Å)", "energy_meV_per_magnetic_atom": -14.2}, {"order": "spins opposed in all of the Fe–Fe pairs at 3.71 Å, half at 3.72 Å, 2/3 at 3.81 Å and all at 6.27 Å", "energy_meV_per_magnetic_atom": -12.9}, {"order": "spins opposed in all of the Fe–Fe pairs at 3.71 Å, half at 3.72 Å, none at 3.81 Å and none at 6.27 Å", "energy_meV_per_magnetic_atom": -11.7}, {"order": "spins opposed in none of the Fe–Fe pairs at 3.71 Å, all at 3.72 Å, none at 3.81 Å and all at 6.27 Å", "energy_meV_per_magnetic_atom": -11.3}, {"order": "parallel spins", "energy_meV_per_magnetic_atom": 0}]}, "ground_state": {"method": "r²SCAN+U+rVV10", "program": "dft", "energy_above_hull_meV_per_atom": 80}, "notes_on_the_results": {"notes": ["By their coarse meshes of k-points, the list's energies can be several meV off.", "The crystal's structure is within 0.1 Å of space group Cm.", "The crystal's relaxation began in space group P3m1 with 11 atoms in the primitive cell, and didn't keep that symmetry.", "Spins are opposed in all of the Fe2–Fe3 pairs at 3.72 Å and in all of the Fe1–Fe3 pairs at 3.72 Å. The spins form (111) layers 2.3 Å apart, two up and two down.", "This is the lowest state found from 19 collinear starts. The list's distances and energies, per Fe, are from rougher runs with fewer k-points, on the structure relaxed from parallel spins. With the two compared states relaxed and with the full k-points, this state lies 15.2 meV per Fe below parallel spins. The list leaves out further states, from −10.9 up.", "The electrons with a U may settle in several states, and this is the lowest that a search found in this cell. The orbitals with a U have less symmetry than the starting structure, and the atoms were free to follow. A run that starts from free atoms' orbitals, with high parallel spins, ends instead in a metal. That lies 46 meV per atom above the lowest state that a search of the orbitals finds, with both on a starting guess that a learned potential had relaxed and DFT hadn't."]}}